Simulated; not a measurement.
{"material": "Al0.75Sc0.25N with Ga on 8.33% of the cation sites, as a (0001) film at -3% biaxial strain", "series": ["Al0.75Sc0.25N with 4 X on cation sites, in a cell of 48 formula units, as a film at -3% strain: the element X changes", "Al0.75Sc0.25N with 4 Ga on cation sites, in a cell of 48 formula units, as a film: the strain changes", "Al0.75Sc0.25N with n Ga on cation sites, in a cell of 48 formula units, as a film at -3% strain: the number n changes"], "method": "Plane-wave PAW DFT in our DFT code, with static nuclei, in a neutral periodic cell of 48 formula units, Al32Sc12Ga4N48. Structures were searched with the learned potential PET-MAD, which also proposed the steps, and relaxed on r²SCAN+rVV10's forces at the k-point (¼, ¼, ¼). Values in r²SCAN, PBEsol and LDA are each relaxed again in that functional, on its own lattice, and HSE06's are single points on the r²SCAN+rVV10 structures. Energies, gaps and charges are taken on four k-points that include Γ, after a search for lower electronic states, which also tries spin in the main method, and in the others if the gap is narrow. A gap is between the last filled and the first empty level there, a defect's included. The smooth cutoff is centred at 570 eV, or 510 eV in HSE06. The film is a bulk cell with no surfaces, whose plane is held at this strain from the same composition's stress-free wurtzite phase (positive is tensile). Its height is free. The cations are in one fixed quasi-random arrangement. Coordinations are Hoppe's effective ones, with their weighted bond lengths. The dopants' and vacancies' sites aren't searched again in the reversed state, so it can differ in energy. Uniform reversal is a climbing elastic band on which the columns of atoms along c are held in step. The atoms are otherwise free. A barrier is its top over the starting state. That top wasn't tested for a second unstable direction, so a lower way may lie beside it. The polarisation is half the charge that a reversal moves along c, by Berry phases. Those phases, and the images' and the reversed state's energies, are at (¼, ¼, ¼). The steepest slope is the field along c at which the band's own path would run downhill throughout. Nothing is relaxed in a field, so it only estimates the intrinsic coercive field. Real films switch by nuclei and moving walls, at lower fields. The free path holds no atoms, and its barrier depends on the cell's size. It was searched with PET-MAD, on which its way between the saddles rests. The other methods have only the saddle that is highest in the main one.", "known_errors": ["The checks against measurements give mean differences, for r²SCAN+rVV10 unless another method is named. Our marks were set beforehand. A value's is in brackets, and changes between compositions or stresses have to be within 50% of their size, with 80% going the right way.", "The polarisation, against the remanent one of AlScN, AlBN, AlYN, AlGdN, GaScN and ZnMgO films: 7% off on 15 values (mark 10%); the changes are 37% off; 6 of 6 go the right way. This met our marks.", "The steepest slope of a uniform reversal's energy against its polarisation, in stress-free cells, against alloy films' coercive fields: 4.0 times as large on 9 values (mark 50%). This missed our marks. In clamped AlScN it's 6 times. Films switch by nuclei and moving walls.", "That slope's relative changes, against those of coercive fields: the changes are 39% off; 12 of 14 go the right way. This met our marks.", "Barriers have no measured values. Other dopants weren't checked, nor the effects of vacancies.", "VASP's r²SCAN+rVV10 differs by 1% on 6 barriers (of 228 meV per formula unit on average).", "In undoped crystals, on 24 barriers (of 409 meV per formula unit on average), the differences from the RPA are 3% for r²SCAN+rVV10, 4% for r²SCAN, 8% for PBEsol, 4% for LDA and 2% for HSE06.", "The free path is searched twice, the second time harder, and the lower sound one is kept. ", "Our DFT code warns that the Berry phases' mesh is coarse, but 2×2×4 k-points changed 7 polarisations by 0.2% at most.", "Another quasi-random arrangement of the dopants changed 12 uniform barriers by 4% on average, and 19 meV per formula unit at most."], "starting_state": {"r²SCAN+rVV10": {"a_A": 3.127, "c_A": 5.167, "c_over_a": 1.652, "mean_u": 0.3771, "least_and_most_buckling_of_a_column_A": [0.45, 0.72], "volume_per_cation_site_A3": 21.87, "by_element": {"Al": {"coordination": 4.0, "bond_A": 1.878, "bader_charge_e": 2.5}, "Ga": {"coordination": 4.0, "bond_A": 1.934, "bader_charge_e": 1.64}, "Sc": {"coordination": 4.0, "bond_A": 2.046, "bader_charge_e": 1.87}, "N": {"coordination": 3.8, "bond_A": 1.91, "bader_charge_e": -2.27}}, "mean_stress_in_the_plane_GPa": -11.6}, "gap_eV": {"r²SCAN+rVV10": 4.03, "HSE06": 4.94}}, "uniform_reversal": {"by the layered hexagonal structure": {"motion": "Each buckled layer flattens, and buckles the other way.", "barrier_meV_per_formula_unit": {"r²SCAN+rVV10": 553.7, "r²SCAN": 555.7, "PBEsol": 509.6, "LDA": 520.1, "HSE06": 548.5}, "polarisation_uC_per_cm2": {"r²SCAN+rVV10": 135.0, "r²SCAN": 134.8, "PBEsol": 134.5, "LDA": 136.6}, "steepest_slope_as_a_field_there_and_back_MV_per_cm": {"r²SCAN+rVV10": [42.0, 41.9], "r²SCAN": [42.1, 42.3], "PBEsol": [38.7, 38.7], "LDA": [40.0, 39.9]}, "reversed_state's_energy_meV_per_formula_unit": {"r²SCAN+rVV10": 5.7, "r²SCAN": 5.6, "PBEsol": 4.6, "LDA": 4.8}, "r²SCAN+rVV10": {"anions'_mean_travel_against_the_cations_A": 1.272, "effective_charge_of_an_anion_over_that_travel_e": -2.9, "images": {"charge_switched_uC_per_cm2": [0.0, 5.0, 15.3, 34.7, 63.6, 98.1, 135.3, 171.7, 205.5, 234.4, 254.5, 265.1, 270.1], "energy_meV_per_formula_unit": [0.0, 16.0, 67.8, 171.3, 333.3, 489.0, 553.4, 492.0, 340.2, 178.4, 72.9, 21.3, 5.7], "largest_force_left_eV_per_A": 0.03}}, "top": {"r²SCAN+rVV10": {"a_A": 3.127, "c_A": 4.716, "c_over_a": 1.508, "mean_u": 0.5004, "least_and_most_buckling_of_a_column_A": [-0.01, 0.0], "volume_per_cation_site_A3": 19.97, "by_element": {"Al": {"coordination": 3.1, "bond_A": 1.771, "bader_charge_e": 2.52}, "Ga": {"coordination": 3.0, "bond_A": 1.793, "bader_charge_e": 1.69}, "Sc": {"coordination": 3.9, "bond_A": 1.981, "bader_charge_e": 1.84}, "N": {"coordination": 3.0, "bond_A": 1.805, "bader_charge_e": -2.28}}, "mean_stress_in_the_plane_GPa": -49.3}, "gap_eV": {"r²SCAN+rVV10": 2.41, "HSE06": 3.18}}}}, "lowest_free_path_found": {"search": "PET-MAD relaxed 10 paths, towards 1 reversed state. The one that was kept, by its r²SCAN+rVV10 top, began as the route by the layered hexagonal structure, taken by single columns. It has 22 high summits in PET-MAD, of which r²SCAN+rVV10 refined 1.", "barrier_meV_per_formula_unit": {"r²SCAN+rVV10": 86.9, "r²SCAN": 81.5, "PBEsol": 83.5, "LDA": 88.3, "HSE06": 79.5}, "r²SCAN+rVV10": {"barrier_eV_per_cell": 4.17, "barrier_over_the_lowest_uniform_one": 0.16, "columns_at_the_top": {"under a fifth of the way": 7, "on their way": 1, "over four fifths of the way": 16}}, "top": {"r²SCAN+rVV10": {"a_A": 3.127, "c_A": 5.307, "c_over_a": 1.697, "mean_u": 0.5495, "least_and_most_buckling_of_a_column_A": [-0.75, 0.75], "volume_per_cation_site_A3": 22.47, "by_element": {"Al": {"coordination": 3.9, "bond_A": 1.87, "bader_charge_e": 2.5}, "Ga": {"coordination": 4.0, "bond_A": 1.935, "bader_charge_e": 1.65}, "Sc": {"coordination": 4.0, "bond_A": 2.044, "bader_charge_e": 1.88}, "N": {"coordination": 3.8, "bond_A": 1.904, "bader_charge_e": -2.27}}, "mean_stress_in_the_plane_GPa": -11.3}, "gap_eV": {"r²SCAN+rVV10": 3.67, "HSE06": 4.5}}}, "changes": {"from": "Al0.75Sc0.25N with Ga on 8.33% of the cation sites, as a (0001) film at 0% biaxial strain", "the barrier to uniform reversal by the layered hexagonal structure, in meV per formula unit": {"r²SCAN+rVV10": 246.2, "r²SCAN": 239.8, "PBEsol": 242.2, "LDA": 253.1, "HSE06": 241.6, "methods_agree_on_the_sign": "yes"}, "the barrier on the lowest free path found, in meV per formula unit": {"r²SCAN+rVV10": 10.0, "r²SCAN": 7.2, "PBEsol": 10.0, "LDA": 12.2, "HSE06": 5.6, "methods_agree_on_the_sign": "yes"}, "the polarisation that reverses by the layered hexagonal structure, in μC/cm²": {"r²SCAN+rVV10": 16.8, "r²SCAN": 16.4, "PBEsol": 17.4, "LDA": 18.2, "methods_agree_on_the_sign": "yes"}}, "r²SCAN+rVV10_structure_at_the_top_by_the_layered_hexagonal_structure": {"cell_A": [[9.38, 0.0, 0.0], [0.0, 10.832, 0.0], [0.0, 0.0, 9.432]], "fractional_positions": {"Al": "0.9966 0.0107 0.9761; 0.1534 0.2565 0.9611; 0.0003 0.1658 0.2367; 0.1661 0.4106 0.2300; 0.9973 0.0007 0.4625; 0.1580 0.2501 0.4743; 0.9884 0.1658 0.6998; 0.0006 0.4957 0.9674; 0.1651 0.9257 0.2135; 0.9947 0.5030 0.4688; 0.1594 0.7520 0.4697; 0.9923 0.6679 0.7178; 0.1596 0.9211 0.7251; 0.3285 0.1734 0.2174; 0.5012 0.4057 0.2268; 0.5070 0.2451 0.4763; 0.3300 0.4941 0.9673; 0.4997 0.7397 0.9643; 0.4995 0.9226 0.2242; 0.5030 0.7494 0.4738; 0.5064 0.9151 0.7140; 0.8376 0.2497 0.9836; 0.6659 0.1593 0.2111; 0.6711 0.9996 0.4702; 0.8270 0.2485 0.4556; 0.6747 0.1588 0.7322; 0.8345 0.7487 0.9652; 0.8379 0.9213 0.2338; 0.6743 0.5012 0.4670; 0.8351 0.7516 0.4732; 0.6763 0.6732 0.7113; 0.8397 0.9186 0.7048", "Ga": "0.1574 0.4177 0.7056; 0.0020 0.6713 0.2180; 0.8378 0.4116 0.7158; 0.6753 0.5047 0.9713", "Sc": "0.1550 0.7522 0.9686; 0.3363 0.0036 0.9700; 0.5039 0.2542 0.9706; 0.3329 0.0001 0.4681; 0.3262 0.1697 0.7199; 0.5145 0.4178 0.7166; 0.3293 0.6608 0.2185; 0.3342 0.4926 0.4693; 0.3289 0.6716 0.7183; 0.6765 0.9865 0.9697; 0.8376 0.4159 0.2213; 0.6672 0.6720 0.2240", "N": "0.9999 0.0043 0.2263; 0.1617 0.2472 0.2261; 0.9942 0.1654 0.4669; 0.1485 0.4117 0.4582; 0.9993 0.0050 0.7126; 0.1428 0.2537 0.7102; 0.9969 0.1712 0.9701; 0.1649 0.4178 0.9778; 0.0164 0.5076 0.2164; 0.1608 0.7636 0.2094; 0.9993 0.6659 0.4822; 0.1535 0.9131 0.4631; 0.9967 0.5044 0.7199; 0.1482 0.7594 0.7290; 0.9822 0.6545 0.9536; 0.1556 0.9302 0.9759; 0.3344 0.0077 0.2222; 0.5006 0.2425 0.2138; 0.3318 0.1835 0.4788; 0.5201 0.4070 0.4807; 0.3338 0.9863 0.7174; 0.5153 0.2392 0.7322; 0.3168 0.1814 0.9593; 0.5028 0.4320 0.9626; 0.3361 0.4787 0.2308; 0.4928 0.7634 0.2273; 0.3293 0.6779 0.4707; 0.5143 0.9127 0.4759; 0.3267 0.4924 0.7071; 0.5141 0.7515 0.7108; 0.3375 0.6569 0.9674; 0.4992 0.8987 0.9626; 0.6686 0.9949 0.2168; 0.8313 0.2357 0.2287; 0.6663 0.1610 0.4635; 0.8362 0.4144 0.4581; 0.6732 0.9961 0.7236; 0.8282 0.2470 0.7108; 0.6818 0.1646 0.9795; 0.8372 0.4123 0.9794; 0.6541 0.4942 0.2316; 0.8447 0.7607 0.2340; 0.6690 0.6670 0.4632; 0.8341 0.9182 0.4697; 0.6881 0.5138 0.7075; 0.8346 0.7567 0.7044; 0.6701 0.6719 0.9726; 0.8572 0.9061 0.9693"}}, "run_times": ["one route's r²SCAN+rVV10 relaxations and elastic bands in our DFT code, with starts and steps from PET-MAD (96 atoms): 1,266 s on 8 vCPUs (Intel Xeon).", "a search for paths with PET-MAD, and its r²SCAN+rVV10 saddles in our DFT code, 2 runs (96 atoms): 2,758 to 4,635 s each on 16 vCPUs (AMD EPYC, Intel Xeon).", "r²SCAN+rVV10 single points in our DFT code, with a search for lower electronic states and Bader charges (96 atoms): 653 s on 8 vCPUs (Intel Xeon).", "the phases, bands and saddle relaxed again in r²SCAN, in our DFT code, with steps from PET-MAD (96 atoms): 705 s on 8 vCPUs (Intel Xeon).", "r²SCAN single points in our DFT code, with a search for lower electronic states (96 atoms): 473 s on 8 vCPUs (Intel Xeon).", "the phases, bands and saddle relaxed again in PBEsol, in our DFT code, with steps from PET-MAD (96 atoms): 497 s on 8 vCPUs (AMD EPYC).", "PBEsol single points in our DFT code, with a search for lower electronic states (96 atoms): 85 s on 8 vCPUs (Intel Xeon).", "the phases, bands and saddle relaxed again in LDA, in our DFT code, with steps from PET-MAD (96 atoms): 567 s on 8 vCPUs (Intel Xeon).", "LDA single points in our DFT code, with a search for lower electronic states (96 atoms): 52 s on 8 vCPUs (AMD EPYC).", "HSE06 single points in our DFT code, with a search for lower electronic states (96 atoms): 26 s on one H100.", "r²SCAN+rVV10 single points in our DFT code, with a search for lower electronic states and Berry phases (96 atoms): 377 s on 8 vCPUs (AMD EPYC).", "r²SCAN single points in our DFT code, with a search for lower electronic states and Berry phases (96 atoms): 473 s on 8 vCPUs (AMD EPYC).", "PBEsol single points in our DFT code, with a search for lower electronic states and Berry phases (96 atoms): 110 s on 8 vCPUs (AMD EPYC).", "LDA single points in our DFT code, with a search for lower electronic states and Berry phases (96 atoms): 105 s on 8 vCPUs (Intel Xeon)."]}